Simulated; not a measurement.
{"title": "AsH₃(g) + Cl* → AsH₂* + HCl(g), at a surface In atom on InP(111)A-2×2", "sort": "exchange with a surface group", "process": "epitaxy on InP from the vapour, or its doping, pretreatment or contamination", "equation": "AsH₃(g) + Cl* → AsH₂* + HCl(g)", "surface": "InP(111)A-2×2: one In vacancy in each 2×2 unit. It is clean but for the reacting site. The site is two bonded surface atoms (In and P), of which the first bears Cl and the second H. The step takes place at the first of those two atoms. In the equation, * marks a group on the surface.", "molecules": ["arsine"], "series": [{"series": "exchange with a surface group, as the face changes (reaction: AsH₃(g) + Cl* → AsH₂* + HCl(g); crystal: InP; cover of the other sites: none; other atom's group: H; at a surface In atom)", "what_changes": "the face", "here": "(111)A-2×2"}, {"series": "exchange with a surface group, as the reaction changes (crystal: InP; face: (111)A-2×2; cover of the other sites: none; other atom's group: H; at a surface In atom)", "what_changes": "the reaction", "here": "AsH₃(g) + Cl* → AsH₂* + HCl(g)"}, {"series": "exchange with a surface group, as the crystal changes (reaction: AsH₃(g) + Cl* → AsH₂* + HCl(g); face: (111)A-2×2; cover of the other sites: none; other atom's group: H)", "what_changes": "the crystal", "here": "InP, at a surface In atom"}], "method": {"slab": "The slab has 8 atomic layers, and was built at the bulk's r²SCAN+rVV10 lattice constants. Its lowest two layers are held, as is the underside's ending of H on three dangling bonds in four. The top's reconstruction and cover were chosen, and weren't tested against others. For this record DFT relaxed all but the 33 held atoms of the slab's 104 (In₄₅P₄₈H₁₀Cl), in a periodic cell of 14.42 by 14.42 Å at 60° (1.80 nm²) that is 30 Å high.", "dft": "Plane-wave PAW DFT in our DFT code, with a cutoff of 510 eV (around which the plane waves fade out), a 2×2 mesh of k-points shifted from Γ by 0.5 and 0.5 of a step, Gaussian smearing of 0.02 eV and a dipole correction. Each gas is one molecule in a box, at the same cutoff. Structures were converged on r²SCAN+rVV10's own forces, to 0.03 eV/Å unless a doubt says otherwise, by our optimiser, in which a learned potential only chooses the next point. Each energy is then a single point with a search for lower electronic states, magnetic ones included. The values in HSE06-D3(BJ), rev-vdW-DF2, RPBE and ωB97M-V are such single points on r²SCAN+rVV10's structures, and not those methods' own minima or saddles. RPBE has no dispersion term, so can put a state that dispersion binds, as it does a large adsorbed molecule, far too high.", "search": "Paths were searched with the potential PET-MAD (PET-MAD-S 1.6, learned from r²SCAN without spin), with D3(BJ) added. From 1 choice of reacting atoms it relaxed 112 poses with the bonds half made, tried to climb from 19 of them to saddles, and drove the bonds from 10 other starts, and found 23 paths, repeats included. 3 of the lowest paths were then tried in DFT. The record gives one that runs downhill from the gas if there is one, and otherwise the lowest, preferring those without side reactions. Each saddle has a negative curvature in DFT, and was followed down on both sides. A lower path, or another reaction altogether, may exist. Any barrier between the gas and the path's start wasn't searched for in DFT.", "zero_point_terms": "They are harmonic, from the vibrations of 10 atoms at and around the reacting bonds, with all the others held. Each is for r²SCAN+rVV10's own states, and needn't suit a method whose value is between others.", "warnings": "The optimiser's points go through the program's interface for dynamics, which can warn of a trajectory's energy whenever the search jumps to an unrelated structure. A real change of electronic state at a given structure shows against its single point, and is then listed as a doubt."}, "known_errors": ["This sort of step hasn't been checked against measurements. Where 17 of our saddles' energies from the gas were set against experiments, mostly for small molecules on silicon and metals, r²SCAN+rVV10 was off by 0.38 eV on average (70% of their mean size), and too low in 16. On the same structures the error was 0.30 eV (55%) in rev-vdW-DF2, 0.28 eV (51%) in RPBE.", "In 94 random steps of this kind, a second search with two to four times the tries found a path more than 0.1 eV lower, or one with no barrier, in 6, where barriers averaged 1.0 eV. Six slower ones hadn't ended, and neither search can find a mechanism that wasn't among its routes.", "On our structures, mostly of non-metals, VASP's single points repeated 133 of r²SCAN+rVV10's barriers to 0.008 eV on average (1% of their mean size), and 159 reaction energies to 0.012 eV (1%). A finer k-mesh moved such values by under 0.01 eV on average (under 1%), and by 0.17 eV at most.", "Energies are electronic ones, extrapolated to no smearing, with no zero-point, thermal or entropy terms and no spin–orbit coupling. They hold for this slab and coverage, and the slab's size wasn't varied for this case."], "doubts": ["Some of these results are doubtful; see the notes after them."], "reacting_bonds": {"site_and_mechanism": "the molecule's H atom bonds to the surface group's Cl atom, and the rest of the molecule stays on the surface", "bonds_to_form": ["H106–Cl104"], "bonds_to_break": ["As105–H106"], "pairs_that_the_search_drew_together": ["As105–In4"], "bonds_free_to_break_or_stay": ["In4–Cl104"]}, "outcome": "One saddle was found on the path. The path's largest rise is from the adsorbed complex to the products apart.", "values": [{"quantity": "barrier", "definition": "The energy of the saddle less that of the adsorbed complex. The path itself starts 0.03 eV above the latter, and no barrier between those two was calculated.", "eV": {"r²SCAN+rVV10": 1.12, "HSE06-D3(BJ)": 1.11, "rev-vdW-DF2": 1.01, "RPBE": 1.01, "ωB97M-V": 1.17}, "agreement": "The slab's 4 methods with dispersion span 0.16 eV, or 14% of r²SCAN+rVV10's value.", "zero_point_term_to_add_eV": {"r²SCAN+rVV10": -0.05}}, {"quantity": "saddle's energy from the gas", "definition": "The energy of the saddle less that of the reactants apart. It's negative where the saddle lies below the gas's level.", "eV": {"r²SCAN+rVV10": 0.55, "HSE06-D3(BJ)": 0.44, "RPBE": 0.94, "ωB97M-V": 0.6}, "zero_point_term_to_add_eV": {"r²SCAN+rVV10": 0.0}}, {"quantity": "reverse barrier", "definition": "The energy of the saddle less that of the path's end.", "eV": {"r²SCAN+rVV10": 0.1, "HSE06-D3(BJ)": 0.1, "rev-vdW-DF2": 0.09, "RPBE": 0.07, "ωB97M-V": 0.09}, "agreement": "The slab's 4 methods with dispersion span 0.01 eV.", "zero_point_term_to_add_eV": {"r²SCAN+rVV10": -0.01}}, {"quantity": "largest rise", "definition": "Each method's own largest rise from one state to a later one, between the reactants and the products, among the states that it calculated. In r²SCAN+rVV10 it's from the adsorbed complex to the products apart.", "eV": {"r²SCAN+rVV10": 1.52, "HSE06-D3(BJ)": 1.52, "rev-vdW-DF2": 1.32, "RPBE": 1.01, "ωB97M-V": 1.56}, "agreement": "The slab's 4 methods with dispersion span 0.24 eV, or 16% of r²SCAN+rVV10's value.", "zero_point_term_to_add_eV": {"r²SCAN+rVV10": -0.08}}, {"quantity": "adsorption energy", "definition": "The energy of the adsorbed complex less that of the reactants apart. It's negative where the gas binds, before it reacts. Only places near the reacting sites were searched.", "eV": {"HSE06-D3(BJ)": -0.67, "rev-vdW-DF2": -0.45, "RPBE": -0.07, "ωB97M-V": -0.57}, "zero_point_term_to_add_eV": {"r²SCAN+rVV10": 0.05}}, {"quantity": "reaction energy", "definition": "The energy of the products apart less that of the reactants apart. It's negative where the step releases energy. The surface after was relaxed from this path's end, and may not be in its lowest form.", "eV": {"r²SCAN+rVV10": 0.95, "HSE06-D3(BJ)": 0.85, "rev-vdW-DF2": 0.87, "RPBE": 0.94, "ωB97M-V": 0.99}, "agreement": "The slab's 4 methods with dispersion agree on the sign, and span 0.14 eV, or 15% of r²SCAN+rVV10's value. RPBE, without dispersion, has the same sign as r²SCAN+rVV10.", "zero_point_term_to_add_eV": {"r²SCAN+rVV10": -0.03}}, {"quantity": "reaction energy to the lowest product found", "definition": "The same equation's energy, to the lowest product of a separate search over sites and conformers, which a learned potential proposed and DFT relaxed. No path to that product was calculated. This case's series take this value. In it In4 is bonded to P17, P14, P13 and As105; As105 is bonded to H107, H108 and In4.", "eV": {"r²SCAN+rVV10": 0.59, "HSE06-D3(BJ)": 0.48, "rev-vdW-DF2": 0.53, "RPBE": 0.58, "ωB97M-V": 0.6}, "agreement": "The slab's 4 methods with dispersion agree on the sign, and span 0.12 eV, or 20% of r²SCAN+rVV10's value. RPBE, without dispersion, has the same sign as r²SCAN+rVV10."}, {"quantity": "reaction energy before anything leaves", "definition": "The energy of the path's end less that of the reactants apart.", "eV": {"r²SCAN+rVV10": 0.46, "HSE06-D3(BJ)": 0.34, "rev-vdW-DF2": 0.47, "RPBE": 0.87, "ωB97M-V": 0.51}, "agreement": "The slab's 4 methods with dispersion agree on the sign, and span 0.17 eV, or 37% of r²SCAN+rVV10's value. RPBE, without dispersion, has the same sign as r²SCAN+rVV10.", "zero_point_term_to_add_eV": {"r²SCAN+rVV10": 0.01}}, {"quantity": "desorption energy of what leaves", "definition": "The energy of the products apart less that of the path's end. It includes the surface's relaxation afterwards, and no barrier to it was searched for.", "eV": {"r²SCAN+rVV10": 0.5, "HSE06-D3(BJ)": 0.51, "rev-vdW-DF2": 0.4, "RPBE": 0.06, "ωB97M-V": 0.48}, "agreement": "The slab's 4 methods with dispersion agree on the sign, and span 0.11 eV, or 22% of r²SCAN+rVV10's value. RPBE, without dispersion, has the same sign as r²SCAN+rVV10.", "zero_point_term_to_add_eV": {"r²SCAN+rVV10": -0.04}}], "rate_constants": {"about": "log₁₀ of rates in s⁻¹ over one saddle at one site, by harmonic transition-state theory. Each takes its method's energies, and r²SCAN+rVV10's quantum vibrations of the atoms that the zero-point terms cover, with those under 50 cm⁻¹ raised to that. The spread is that of the methods with dispersion. It isn't the whole error, since tunnelling, other paths, anharmonic motion and the other atoms' entropy are left out. None is given where a barrier is too low for the theory, or from a molecule that the method binds by under 3kT. They haven't been checked against measurements, and aren't rates of growth or etching.", "tables": [{"of": "From the gas over the saddle. It's for a free site and an ideal gas at 1 Torr, and holds while adsorbed molecules mostly desorb again. None is given where they would mostly fill the site. The products lie above this saddle, so the whole step can be far slower.", "rates": [{"celsius": 400, "log10_per_second": {"r²SCAN+rVV10": -1.5, "HSE06-D3(BJ)": -0.6, "rev-vdW-DF2": -1.5, "RPBE": -4.4, "ωB97M-V": -1.8}, "spread_in_decades": 1.2}, {"celsius": 550, "log10_per_second": {"r²SCAN+rVV10": -0.6, "HSE06-D3(BJ)": 0.1, "rev-vdW-DF2": -0.6, "RPBE": -2.9, "ωB97M-V": -0.9}, "spread_in_decades": 1.0}, {"celsius": 700, "log10_per_second": {"r²SCAN+rVV10": 0.1, "HSE06-D3(BJ)": 0.7, "rev-vdW-DF2": 0.1, "RPBE": -1.9, "ωB97M-V": -0.2}, "spread_in_decades": 0.9}]}, {"of": "From the adsorbed complex over the saddle. The molecule can desorb instead, so this doesn't rank gases by how readily they react. The products lie above this saddle, so the whole step can be far slower.", "rates": [{"celsius": 400, "log10_per_second": {"r²SCAN+rVV10": 4.7, "HSE06-D3(BJ)": 4.8, "rev-vdW-DF2": 5.6, "RPBE": null, "ωB97M-V": 4.4}, "spread_in_decades": 1.2}, {"celsius": 550, "log10_per_second": {"r²SCAN+rVV10": 6.2, "HSE06-D3(BJ)": 6.3, "rev-vdW-DF2": 6.9, "RPBE": null, "ωB97M-V": 5.9}, "spread_in_decades": 1.0}, {"celsius": 700, "log10_per_second": {"r²SCAN+rVV10": 7.3, "HSE06-D3(BJ)": 7.3, "rev-vdW-DF2": 7.9, "RPBE": null, "ωB97M-V": 7.0}, "spread_in_decades": 0.9}]}, {"of": "Backwards from the path's end over the saddle. The molecule can desorb instead, so this doesn't rank gases by how readily they react.", "rates": [{"celsius": 400, "log10_per_second": {"r²SCAN+rVV10": 12.0, "HSE06-D3(BJ)": 12.0, "rev-vdW-DF2": 12.1, "RPBE": null, "ωB97M-V": 12.1}, "spread_in_decades": 0.1}, {"celsius": 550, "log10_per_second": {"r²SCAN+rVV10": 12.2, "HSE06-D3(BJ)": 12.2, "rev-vdW-DF2": 12.2, "RPBE": null, "ωB97M-V": 12.2}, "spread_in_decades": 0.0}, {"celsius": 700, "log10_per_second": {"r²SCAN+rVV10": 12.3, "HSE06-D3(BJ)": 12.3, "rev-vdW-DF2": 12.3, "RPBE": null, "ωB97M-V": 12.3}, "spread_in_decades": 0.0}]}]}, "notes": ["Where two minima follow each other on the path, the saddle between them wasn't located. They can differ in conformation or in bonding."], "states": {"about": "All of these are r²SCAN+rVV10's, unless a key names another method. An atom's number is its place in the cell, and a bonded neighbour is any atom within about 1.3 times the sum of the covalent radii, which at a saddle can be a mere contact. Energies count from the surface before the step, with any arriving gas far away. An imaginary wavenumber is from DFT's curvature along a direction that the optimiser's model gave, so its size is a lower limit. Stiff vibrations are the harmonic ones above 1300 cm⁻¹, of the atoms around the reacting bonds alone. A slab's gap and edges are those of the whole thin slab at its k-points, surface states and underside included, so they aren't the material's own. Those points omit Γ, so they can overstate even the slab's gap, and serve only to compare states. Where a molecule has no bound empty level, its LUMO is a state of its box. The dipole is the whole cell's, and is positive where its positive end is on top.", "in_order": [{"state": "the surface before the step", "is": "a minimum", "lengths_Å": {"In4–Cl104": 2.39}, "stiff_vibrations_per_cm": [2375], "bonded_neighbours_Å": {"In4": "Cl104 2.39, P17 2.53, P14 2.58, P13 2.60", "Cl104": "In4 2.39"}, "bader_charges_e": {"In4": 1.13, "Cl104": -0.66}, "gap_eV": {"r²SCAN+rVV10": 1.51, "HSE06-D3(BJ)": 1.9}, "band_edges_from_the_vacuum_eV": {"r²SCAN+rVV10": {"highest_filled": -5.08, "lowest_empty": -3.58}, "HSE06-D3(BJ)": {"highest_filled": -5.28, "lowest_empty": -3.39}}, "dipole_e_Å": -0.42}, {"state": "the arriving gas", "is": "a molecule of AsH₃", "lengths_Å": {"As105–H106": 1.52}, "stiff_vibrations_per_cm": [2189, 2204, 2204], "bonded_neighbours_Å": {"As105": "H108 1.52, H107 1.52, H106 1.52", "H106": "As105 1.52"}, "bader_charges_e": {"As105": 0.75, "H106": -0.25}, "homo_lumo_gap_eV": {"r²SCAN+rVV10": 6.79, "HSE06-D3(BJ)": 6.85}}, {"state": "the adsorbed complex", "is": "a minimum off the path, the lowest that was found with the gas whole, which may lie at another site", "lengths_Å": {"As105–H106": 1.5, "As105–In5": 2.9, "As105–Cl104": 3.69}, "stiff_vibrations_per_cm": [2218, 2250, 2278, 2371], "bonded_neighbours_Å": {"In5": "P16 2.52, P18 2.53, P14 2.58, As105 2.90", "Cl104": "In4 2.42", "As105": "H108 1.50, H106 1.50, H107 1.51, In5 2.90", "H106": "As105 1.50"}, "bader_charges_e": {"In5": 0.87, "Cl104": -0.68, "As105": 0.74, "H106": -0.2, "sum over the atoms from the gas": 0.11}, "gap_eV": {"r²SCAN+rVV10": 1.51, "HSE06-D3(BJ)": 1.9}, "dipole_e_Å": 0.01, "other_bonds_since_the_reactants": "In5–As105 formed"}, {"state": "the path's start", "is": "a minimum", "energy_eV": -0.53, "lengths_Å": {"H106–Cl104": 2.78, "As105–H106": 1.5, "As105–In4": 4.58, "In4–Cl104": 2.42}, "other_bonds_since_the_reactants": "In6–As105 formed"}, {"state": "the saddle", "is": "a saddle", "energy_eV": 0.55, "lengths_Å": {"H106–Cl104": 1.3, "As105–H106": 2.64, "As105–In4": 4.84, "In4–Cl104": 2.94}, "angles_deg": {"As105–H106–Cl104": 148, "In4–Cl104–H106": 95}, "imaginary_wavenumber_per_cm": 62, "stiff_vibrations_per_cm": [2071, 2176, 2361, 2674], "bonded_neighbours_Å": {"In4": "P17 2.46, P14 2.53, P13 2.56, Cl104 2.94", "Cl104": "H106 1.30, In4 2.94", "As105": "H108 1.52, H107 1.54, In6 2.67", "H106": "Cl104 1.30"}, "bader_charges_e": {"In4": 0.94, "Cl104": -0.34, "As105": 0.17, "H106": 0.34}, "gap_eV": {"r²SCAN+rVV10": 1.49, "HSE06-D3(BJ)": 1.88}, "dipole_e_Å": -0.04, "other_bonds_since_the_reactants": "In6–As105 formed"}, {"state": "intermediate 1", "is": "a minimum", "energy_eV": 0.55, "lengths_Å": {"H106–Cl104": 1.31, "As105–H106": 2.71, "As105–In4": 5.04, "In4–Cl104": 2.9}, "other_bonds_since_the_reactants": "In6–As105 formed"}, {"state": "the path's end", "is": "a minimum", "energy_eV": 0.46, "lengths_Å": {"H106–Cl104": 1.32, "As105–H106": 2.66, "As105–In4": 5.13, "In4–Cl104": 2.88}, "stiff_vibrations_per_cm": [2134, 2148, 2361, 2493], "bonded_neighbours_Å": {"In4": "P17 2.46, P14 2.53, P13 2.56, Cl104 2.88", "Cl104": "H106 1.32, In4 2.88", "As105": "H107 1.52, H108 1.53, In6 2.67", "H106": "Cl104 1.32"}, "bader_charges_e": {"In4": 0.95, "Cl104": -0.36, "As105": 0.21, "H106": 0.34}, "gap_eV": {"r²SCAN+rVV10": 1.48, "HSE06-D3(BJ)": 1.88}, "dipole_e_Å": -0.05, "other_bonds_since_the_reactants": "In6–As105 formed"}, {"state": "the surface after the step", "is": "a minimum", "lengths_Å": {"As105–In4": 5.21}, "stiff_vibrations_per_cm": [2142, 2164, 2356], "bonded_neighbours_Å": {"In4": "P17 2.45, P14 2.52, P13 2.55", "As105": "H108 1.52, H107 1.52, In6 2.64"}, "bader_charges_e": {"In4": 0.87, "As105": 0.21}, "gap_eV": {"r²SCAN+rVV10": 1.47, "HSE06-D3(BJ)": 1.86}, "band_edges_from_the_vacuum_eV": {"r²SCAN+rVV10": {"highest_filled": -4.85, "lowest_empty": -3.38}, "HSE06-D3(BJ)": {"highest_filled": -5.05, "lowest_empty": -3.19}}, "dipole_e_Å": -0.2, "other_bonds_since_the_reactants": "In6–As105 formed"}, {"state": "the leaving gas", "is": "a molecule of HCl", "lengths_Å": {"H106–Cl104": 1.28}, "stiff_vibrations_per_cm": [2970], "bonded_neighbours_Å": {"Cl104": "H106 1.28", "H106": "Cl104 1.28"}, "bader_charges_e": {"Cl104": -0.29, "H106": 0.29}, "homo_lumo_gap_eV": {"r²SCAN+rVV10": 7.77, "HSE06-D3(BJ)": 8.29}}]}, "structures": {"about": "Positions in Å of the reacting groups and the atoms that hold them, with the vacuum along +z. The slab is periodic in its plane, so two bonded atoms may be printed a cell apart. The minima and saddles are r²SCAN+rVV10's.", "the path's start": "In4 9.62 4.35 18.34; In6 13.11 6.09 17.99; P13 10.85 2.21 17.56; P14 7.16 4.17 17.60; P17 10.67 6.55 17.70; Cl104 9.61 4.06 20.75; As105 12.80 6.52 20.83; H106 11.64 5.80 21.47; H107 12.29 7.92 21.06; H108 13.75 6.49 22.00", "the saddle": "In4 9.61 4.39 17.96; In6 13.12 6.08 18.37; P13 10.88 2.20 17.59; P14 7.11 4.16 17.60; P17 10.70 6.57 17.68; Cl104 9.55 4.36 20.90; As105 13.01 5.96 21.04; H106 10.45 5.29 21.04; H107 11.67 6.71 21.00; H108 13.73 7.27 21.26", "the path's end": "In4 9.62 4.39 17.97; In6 13.11 6.08 18.36; P13 10.88 2.20 17.57; P14 7.12 4.16 17.62; P17 10.70 6.58 17.68; Cl104 9.84 4.32 20.84; As105 13.34 6.17 21.02; H106 10.96 5.00 20.82; H107 12.93 4.72 21.20; H108 11.91 6.65 21.27"}, "notes_on_the_results": {"doubts": ["At the saddle none of the step's own bonds is clearly forming or breaking: each is either well beyond a bond's length or little changed by the unstable mode, in which H108 moves most. So it's either a very loose saddle or that of another motion on the way, such as a group's turning. Values that rest on it are this path's, and a better path may lie lower.", "In the adsorbed complex, from which the barrier counts, the gas is bonded to In5 and not to the reacting site. By the saddle that hold has given way to In6–As105, and the value includes that change."]}, "run_times": ["relaxations with the learned potential PET-MAD and D3(BJ) (104 atoms): 26 s on 8 vCPUs (Intel Xeon).", "search for the step's paths with the learned potential PET-MAD and D3(BJ), 2 runs (108 atoms): 1,214 to 3,422 s each on 16 vCPUs (Intel Xeon).", "r²SCAN+rVV10 relaxation in our DFT code, with the learned potential PET-MAD choosing the steps, 11 runs (104 to 108 atoms): 139 to 387 s each on 16 vCPUs (AMD EPYC, Intel Xeon).", "r²SCAN+rVV10 single point in our DFT code, with a search for lower electronic states, 15 runs (104 to 108 atoms): 168 to 733 s each on 16 vCPUs (AMD EPYC, AMD EPYC 9755, Intel Xeon, Intel Xeon 6975P-C).", "r²SCAN+rVV10 relaxation of a molecule in our DFT code, with the learned potential PET-MAD choosing the steps, 2 runs (2 to 4 atoms): 14 to 19 s each on 8 vCPUs (AMD EPYC, Intel Xeon).", "r²SCAN+rVV10 single point of a molecule in our DFT code, with a search for lower electronic states, 2 runs (2 to 4 atoms): 15 to 17 s each on 8 vCPUs (AMD EPYC, AMD EPYC 9755).", "r²SCAN+rVV10 search for saddles and their ends in our DFT code, with the learned potential PET-MAD choosing the steps (108 atoms): 2,877 s on 16 vCPUs (AMD EPYC).", "rev-vdW-DF2 single point of a molecule in our DFT code, with a search for lower electronic states, 2 runs (2 to 4 atoms): 11 to 18 s each on 8 vCPUs (AMD EPYC).", "RPBE single point of a molecule in our DFT code, with a search for lower electronic states, 2 runs (2 to 4 atoms): 7 to 9 s each on 8 vCPUs (AMD EPYC).", "HSE06-D3(BJ) single point of a molecule in our DFT code, with a search for lower electronic states, 2 runs (2 to 4 atoms): 11 to 12 s each on 8 vCPUs (AMD EPYC, AMD EPYC 9755).", "ωB97M-V single point of a molecule in our DFT code, with a search for lower electronic states, 2 runs (2 to 4 atoms): 36 to 42 s each on 8 vCPUs (AMD EPYC, AMD EPYC 9755).", "rev-vdW-DF2 single point in our DFT code, with a search for lower electronic states, 2 runs (104 to 106 atoms): 189 to 310 s each on 16 vCPUs (AMD EPYC, Intel Xeon).", "RPBE single point in our DFT code, with a search for lower electronic states, 2 runs (104 to 106 atoms): 126 to 167 s each on 16 vCPUs (AMD EPYC, Intel Xeon).", "HSE06-D3(BJ) single point in our DFT code, with a search for lower electronic states, 2 runs (104 to 106 atoms): 30 to 46 s each on one H100.", "ωB97M-V single point in our DFT code, with a search for lower electronic states, 2 runs (104 to 106 atoms): 112 to 120 s each on one H100.", "rev-vdW-DF2 single points on 4 structures in our DFT code, with a search for lower electronic states (108 atoms): 909 s on 16 vCPUs (AMD EPYC 9755).", "RPBE single points on 4 structures in our DFT code, with a search for lower electronic states (108 atoms): 647 s on 16 vCPUs (Intel Xeon).", "HSE06-D3(BJ) single points on 4 structures in our DFT code, with a search for lower electronic states (108 atoms): 124 s on one H100.", "ωB97M-V single points on 4 structures in our DFT code, with a search for lower electronic states (108 atoms): 452 s on one H100.", "r²SCAN+rVV10 force constants by finite differences in our DFT code, 5 runs (104 to 108 atoms): 917 to 4,521 s each on 16 vCPUs (AMD EPYC 9755, Intel Xeon).", "r²SCAN+rVV10 force constants by finite differences in our DFT code, 2 runs (2 to 4 atoms): 24 to 38 s each on 8 vCPUs (AMD EPYC).", "search for the lowest product with the learned potential PET-MAD and D3(BJ), 2 runs (108 atoms): 157 to 166 s each on 16 vCPUs (Intel Xeon)."]}